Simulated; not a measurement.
{"formula": "Cu3Cr4S8", "space_group": "R3m", "property": "magnetic moments under pressure", "method": {"name": "r²SCAN, from cells of slightly less and more volume with the shape and atoms relaxed, at 0 K", "program": "dft", "known_error": "In our tests of r²SCAN on three strongly magnetic metals, the net moment's fall with pressure was within 12% of the measured one in two of them, but three times too small in YFe₂, and in 29 crystals whose d ln m/d ln V was 1 or more, another meta-GGA found no magnetic order in half, and typically differed by a factor of two in the rest."}, "notes": ["The remaining notes are on the crystal's structure and ground state.", "Without a U, r²SCAN can turn an insulating sulfide or selenide with moments into a metal, as r²SCAN did GaV₄S₈ in our tests, though most such metals had no gap in HSE06 either.", "r²SCAN can give a metal moments that are too large, or that the real one lacks, and can choose the wrong order."], "values": {"log_moment_slope_with_log_volume": 0.6, "hydrostatic_bulk_modulus_GPa": 85.9}, "structure": {"cell": {"a": 7.003, "c": 18.037}, "sites": [["Cu", "9b", 0.1654, 0.8346, 0], ["Cr", "3a", 0, 0, 0.8053], ["Cr", "9b", 0.1729, 0.8271, 0.1466], ["S", "3a", 0, 0, 0.0642], ["S", "3a", 0, 0, 0.5515], ["S", "9b", 0.1659, 0.8341, 0.3989], ["S", "9b", 0.1654, 0.8346, 0.8783]], "relaxed_in": "r²SCAN", "starting_structure": "a guess, made by putting other elements into another crystal's structure, and relaxing or resizing it with learned potentials"}, "ground_state": {"method": "r²SCAN", "program": "dft", "energy_above_hull_meV_per_atom": 34, "magnetic_order": "ferromagnetic"}, "notes_on_the_results": {"notes": ["With 2% less and more volume (steps of 0.02 in ln V), and the shape and atoms relaxed, in the same magnetic order, the pressure changes by +1.79 and −1.64 GPa, which is a bulk modulus of 85.9 GPa. Each 1% of volume changes a by 0.35% and c by 0.30%.", "The integral of the spin density's size, which is 0.92 μB per atom, changes by −1.19% when squeezed and by +1.20% when stretched, so d ln m/d ln V is 0.60. The net moment changes by +0.001 and −0.002 μB per formula unit."]}, "run_times": {"this_property": ["r²SCAN relaxation in a fixed cell, 5 runs (15 atoms, 7×7×7 k-mesh, spin-polarised): from 34 s (4 steps) to 1.7 min (3 steps) on 16 vCPUs, summing to 4.9 min."]}}